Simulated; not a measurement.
{"formula": "KBrF4", "space_group": "I4/mcm", "property": "electronic permittivity and Born charges", "method": {"name": "HSE06 perturbation theory, with the ions held, on the structure from r²SCAN", "program": "dft", "known_error": "In our tests of HSE06 on 19 crystals without moments, the electronic permittivity was typically 2% from the measured one, and at worst 35% too low."}, "notes": ["The indices and the reflectance, at normal incidence, hold well below the gap and above the vibrations, and the polarisability is by Clausius and Mossotti's relation. A single permittivity is a mean over directions, and the single index and the reflectance follow from the mean electronic permittivity. The principal indices are listed lowest first, and the birefringence is their spread.", "Tensors have x along a and y in the plane of a and b, and a Born tensor is that of the atom at its site's listed position, with a row for each direction of the field.", "The structure's stability wasn't tested in HSE06.", "The remaining notes are on the crystal's structure and ground state.", "The gap of a halide in r²SCAN is typically 25 to 35% too narrow, by our tests."], "caution": "The crystal's structure or ground state is in some doubt; see the notes after the results.", "values": {"electronic_permittivity": 2.23, "refractive_index": 1.49, "principal_refractive_indices": [1.46, 1.46, 1.554], "birefringence": 0.094, "reflectance_below_the_gap": 0.039, "electronic_polarisability_Å3_per_formula_unit": 7.29, "electronic_permittivity_tensor": [[2.13, 0, 0], [0, 2.13, 0], [0, 0, 2.42]], "born_charges_e": [{"site": "K", "mean": 1.29, "tensor": [[1.25, 0, 0], [0, 1.25, 0], [0, 0, 1.39]]}, {"site": "Br", "mean": 3.06, "tensor": [[2.64, 1.5, 0], [1.5, 2.64, 0], [0, 0, 3.91]]}, {"site": "F", "mean": -1.09, "tensor": [[-0.97, -0.4, -0.67], [-0.4, -0.97, -0.67], [-0.62, -0.62, -1.33]]}]}, "structure": {"cell": {"a": 6.17, "c": 11.058}, "sites": [["K", "4a", 0, 0, 0.25], ["Br", "4d", 0, 0.5, 0], ["F", "16l", 0.1551, 0.6551, 0.1226]], "relaxed_in": "r²SCAN", "starting_structure": "a measured one from the Crystallography Open Database"}, "ground_state": {"method": "r²SCAN", "program": "dft", "energy_above_hull_meV_per_atom": 0, "magnetic_order": "none"}, "notes_on_the_results": {"notes": ["The remaining notes are on the crystal's structure and ground state.", "Learned potentials relaxed some other structures of this formula and put them higher, and DFT didn't calculate them, so one may still be lower."]}, "run_times": {"this_property": ["HSE06 single point (12 atoms, 16 k-points): 8 s on 16 vCPUs (AMD EPYC).", "HSE06 DFPT permittivity and Born charges with their ground state (12 atoms, 16 k-points, further k-points of its own for the field's response): 26 s on 16 vCPUs (AMD EPYC).", "Together these used 9.1 vCPU-minutes."]}}